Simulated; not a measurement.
{"formula": "Zn3(PO4)2", "space_group": "P2_1/c", "property": "band gap", "method": {"name": "HSE06, without phonons or spin–orbit coupling, but for the values that name the coupling", "program": "dft", "known_error": "In our tests on crystals other than halides to which it gave 4 to 6 eV, HSE06 missed 14 measured band gaps by 0.4 eV on average, nearly always too narrow, and 28 edges of absorption by as much, either way."}, "notes": ["HSE06's band edges were sought on its k-mesh, at points where the ground state's bands lie at or near their edges, and where its own levels pointed to a narrower gap. So a place that symmetry doesn't fix is usually taken from those bands, and is only rough.", "Coordinates of k are in the reciprocal axes of the conventional cell."], "caution": "The crystal's structure or ground state is in some doubt; see the notes after the results.", "structure": {"cell": {"a": 8.271, "b": 9.137, "c": 8.716, "beta": 112.96}, "sites": [["Zn", "4e", 0.0131, 0.1104, 0.3704], ["Zn", "4e", 0.2962, 0.1118, 0.0562], ["Zn", "4e", 0.4158, 0.7338, 0.0311], ["P", "4e", 0.1409, 0.614, 0.6793], ["P", "4e", 0.3574, 0.0599, 0.6915], ["O", "4e", 0.044, 0.181, 0.9228], ["O", "4e", 0.1285, 0.042, 0.2359], ["O", "4e", 0.1612, 0.0201, 0.603], ["O", "4e", 0.2213, 0.7255, 0.8188], ["O", "4e", 0.2517, 0.6009, 0.5725], ["O", "4e", 0.3953, 0.1836, 0.5905], ["O", "4e", 0.3943, 0.1143, 0.8702], ["O", "4e", 0.471, 0.5761, 0.1994]], "relaxed_in": "r²SCAN", "starting_structure": "a calculated one from the Materials Project"}, "values": {"band_gap_eV": 5.51, "gap_type": "indirect", "valence_top_at": "near k = (0.5, 0.39, 0)", "conduction_bottom_at": "Γ", "least_direct_gap_eV": 5.55, "least_direct_gap_at": "Γ", "band_gap_with_spin_orbit_eV": 5.51}, "ground_state": {"method": "r²SCAN", "program": "dft", "energy_above_hull_meV_per_atom": 9, "band_gap_eV": 4.15, "magnetic_order": "none"}, "notes_on_the_results": {"notes": ["Spin–orbit coupling doesn't change the gap in r²SCAN on this structure, and so is taken not to change HSE06's.", "The remaining notes are on the crystal's structure and ground state.", "The crystal lies 9 meV per atom above another structure of this formula, a measured one (COD 1534346) in space group C2/c."]}, "run_times": {"this_property": ["HSE06 single point with band energies (52 atoms, 8 k-points, bands at 5 k-points): 43 s on 16 vCPUs (AMD EPYC).", "r²SCAN+SOC single point with band energies (52 atoms, 16 k-points, with a search for the band edges over many further k-points): 56 s on 16 vCPUs (AMD EPYC).", "Together these used 26 vCPU-minutes.", "Of these, the runs added for a study of the band edges with spin–orbit coupling (methods run: r²SCAN+SOC) used 15 vCPU-minutes.", "A calculation may also rest on runs that weren't added for it."]}}